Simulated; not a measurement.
{"formula": "YPd5In2", "space_group": "I4/mmm", "property": "electric field gradients and quadrupole couplings", "method": {"name": "r²SCAN", "program": "our DFT code", "known_error": "In our tests on 74 crystals, 83 quadrupole couplings of various elements lay typically 10% from the measured ones, and within 25% four times in five, though small ones can be far off."}, "notes": ["The gradients are for atoms at rest. Vzz is the tensor's principal value of largest size. A coupling is the size of eQVzz/h, for the isotope's tabulated quadrupole moment Q (Stone, IAEA, INDC(NDS)-0833, 2021). A site's number counts its element's sites in the structure's order.", "Spin–orbit coupling is left out, which can move the gradients at and beside In. In our tests it moved some heavy elements' by next to nothing, and Bi's in Bi₂Se₃ by over half."], "caution": "Some of these results are doubtful; see the notes after them.", "structure": {"cell": {"a": 4.25, "c": 15.381}, "sites": [["Y", "2a", 0, 0, 0], ["Pd", "2b", 0, 0, 0.5], ["Pd", "8g", 0, 0.5, 0.1312], ["In", "4e", 0, 0, 0.2547]], "relaxed_in": "r²SCAN", "starting_structure": "a calculated one from the Alexandria database"}, "values": {"sites": {"Y": {"Vzz_1e21_V_per_m2": -0.69, "asymmetry": 0.0}, "Pd1": {"Vzz_1e21_V_per_m2": -10.5, "asymmetry": 0.0, "isotope": "105Pd", "quadrupole_coupling_size_MHz": 167, "highest_NQR_line_MHz": 50.1}, "Pd2": {"Vzz_1e21_V_per_m2": -5.23, "asymmetry": 0.44, "isotope": "105Pd", "quadrupole_coupling_size_MHz": 83.5, "highest_NQR_line_MHz": 24.2}, "In": {"Vzz_1e21_V_per_m2": -6.21, "asymmetry": 0.0, "Vzz_axis": "along c", "isotope": "115In", "quadrupole_coupling_size_MHz": 116, "highest_NQR_line_MHz": 19.3}}}, "ground_state": {"method": "r²SCAN", "program": "our DFT code", "energy_above_hull_meV_per_atom": 21, "magnetic_order": "none"}, "notes_on_the_results": {"notes": ["By Löwdin's projections, In's p orbital along the axis of Vzz holds 0.85 electrons, and the two across it 0.68 each on average. These counts move charge from anions to cations, so they compare only between sites with like neighbours, and to about 0.03 electron. In our tests an imbalance of under 0.2 electron followed the gradient poorly.", "The gradient at Pd1 and Pd2 is what is left of large parts that cancel. In our repeats of gradients over 0.3 × 10²¹ V/m² that passed our other checks, our DFT code's and VASP's sizes differed by over a quarter at 3 of 36 sites of Pd and 12 of 55 of Pt.", "At Y, Pd1 and Pd2, a coarser mesh of k-points may change the gradient by up to a quarter, or by 0.04 × 10²¹ V/m² where it is small."]}, "run_times": {"this_property": ["Our DFT code, r²SCAN single point with electric field gradients (8 atoms, 3,087 k-points): 12 s on 16 vCPUs (AMD EPYC).", "Our DFT code, r²SCAN single point with electric field gradients (8 atoms, 1,728 k-points): 22 s on 4 vCPUs (AMD EPYC).", "Our DFT code, r²SCAN single point (8 atoms, 800 k-points): 24 s on 4 vCPUs (AMD EPYC).", "Together these used 6.3 vCPU-minutes."]}}